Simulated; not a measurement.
{"formula": "TiP2O6F2", "space_group": "P-3", "property": "refractive index and optical absorption", "method": {"name": "r²SCAN+rVV10 by independent particles, moved to HSE06's gap, without excitons, local fields, phonons or spin–orbit coupling", "program": "dft", "known_error": "In our tests on 54 crystals with direct gaps over 1.2 eV, it missed the refractive index measured below the gap by 3% on average, while Abbe numbers were about a quarter too high, and absorption near the edge was often only half the measured."}, "notes": ["Local fields would lower the index and the absorption most for light polarised perpendicular to its layers. In our tests on four layered semiconductors, that index less the one within the layers was 0.2 to 0.6 too high, so a large birefringence may be half the real one, and a small one many times too small or of the wrong sign.", "The onsets share the error of HSE06's gap. In our tests on 35 oxides of early transition metals to which it gave over 4 eV, HSE06's gap was always wider than the measured one, mostly an edge of absorption, by 1.0 eV on average.", "The remaining notes are on the crystal's structure and ground state.", "In a wide-gap oxide of Ti, V, Nb, Ta, Mo or W, the gap in r²SCAN+rVV10 is typically 0 to 15% below the measured edge of absorption, by our tests."], "caution": "The crystal's structure or ground state is in some doubt; see the notes after the results.", "structure": {"cell": {"a": 5.057, "c": 6.332}, "sites": [["Ti", "1a", 0, 0, 0], ["P", "2d", "1/3", "2/3", 0.2405], ["O", "6g", 0.0914, 0.3479, 0.1763], ["F", "2d", "1/3", "2/3", 0.4841]], "relaxed_in": "r²SCAN+rVV10", "starting_structure": "a calculated one from the Open Quantum Materials Database"}, "values": {"refractive_index_at_long_wavelengths": 1.71, "electronic_permittivity": 2.93, "refractive_index_at_589_nm": 1.75, "refractive_index_at_589_nm_by_polarisation": {"across c": 1.78, "along c": 1.68}, "birefringence_at_long_wavelengths": 0.092, "birefringence_at_589_nm": 0.104, "abbe_number": 28, "onset_of_direct_absorption_at_1_per_μm_eV": 5.05, "onset_above_band_gap_eV": 0.07, "onset_of_direct_absorption_at_10_per_μm_eV": 5.11, "direct_absorption_at_589_nm_per_μm": 0, "efficiency_of_an_ideal_solar_cell_0.5_μm_thick_by_direct_absorption_percent": 0.0}, "ground_state": {"method": "r²SCAN+rVV10", "program": "dft", "energy_above_hull_meV_per_atom": 0, "magnetic_order": "none"}, "notes_on_the_results": {"notes": ["Every transition is moved up by 1.35 eV, which makes the least direct gap 5.04 eV, as in HSE06. The band gap in HSE06 is 4.98 eV, and without phonons nothing is absorbed between the two.", "The transition across r²SCAN+rVV10's least direct gap, at L, is forbidden or nearly so: its Kane energy 2|p|²/m is under 0.01 eV. No transition at that point up to 3.0 eV higher has a mean Kane energy of 1 eV. But absorption is strong just above that gap, so the transition across the least direct gap doesn't describe the edge.", "The polarisations' onsets lie close together: their spread, from where one reaches 1 per μm to where all do, is 0.03 eV.", "Up to 12 eV, the mean ε₂, smoothed by 0.1 eV, has 5 peaks, of which the lowest in energy and the most prominent are 4.8 at 5.6 eV, 1.8 at 6.6 eV, 1.8 at 7.9 eV and 2.8 at 9.2 eV.", "The remaining notes are on the crystal's structure and ground state.", "The crystal's relaxation moved far from the starting structure."]}, "run_times": {"this_property": ["HSE06 single point with band energies (11 atoms, 36 k-points, bands at 2 k-points): 9 s on 16 vCPUs (AMD EPYC).", "r²SCAN+rVV10 single point with independent-particle optics (11 atoms, 150 k-points, 75-point k-mesh for the optics, 73 bands, k·p interpolation between the k-points): 24 s on 4 vCPUs (AMD EPYC).", "r²SCAN+rVV10 single point with independent-particle optics (11 atoms, 150 k-points, 1 k-point for the optics, 24 empty bands): 15 s on 4 vCPUs (AMD EPYC).", "Together these used 5.0 vCPU-minutes."]}}